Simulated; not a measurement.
{"formula": "Cs2MgSnBr6", "space_group": "Fm-3m", "property": "Mössbauer parameters", "of": {"nucleus": "119Sn"}, "method": {"name": "r²SCAN+rVV10", "program": "dft", "known_error": "In our tests its isomer shifts missed 27 measured ones by 0.12 mm/s on average, and its splittings were typically a quarter off, and too large for tin(II)."}, "notes": ["The parameters are for atoms at rest. Velocities are for the γ ray of 23.87 keV.", "The isomer shift is against CaSnO₃ or SnO₂, from the density at the nucleus by a straight line that is fitted to the measured shifts of 27 sites. How well it ranks similar crystals hasn't been tested.", "The values leave out spin–orbit coupling.", "The remaining notes are on the crystal's structure and ground state.", "The gap of a halide in r²SCAN+rVV10 is typically 25 to 35% too narrow, by our tests."], "values": {"sites": {"Sn": {"isomer_shift_mm_per_s": 4.24, "quadrupole_splitting_mm_per_s": 0}}}, "structure": {"cell": {"a": 11.13}, "sites": [["Cs", "8c", 0.25, 0.25, 0.25], ["Mg", "4a", 0, 0, 0], ["Sn", "4b", 0.5, 0.5, 0.5], ["Br", "24e", 0.2387, 0, 0]], "relaxed_in": "r²SCAN+rVV10", "starting_structure": "a calculated one from the Alexandria database"}, "ground_state": {"method": "r²SCAN+rVV10", "program": "dft", "energy_above_hull_meV_per_atom": 23, "magnetic_order": "none"}, "notes_on_the_results": {"notes": ["By Löwdin's projections, Sn's valence shell holds 1.94 s and 1.42 p electrons. These counts move charge from anions to cations, so they compare only between sites with like neighbours, and to about 0.03 electron. In a few test crystals an s electron was worth about +3.6 mm/s of shift, and a p electron −0.4."]}, "run_times": {"this_property": ["r²SCAN+rVV10 single point with electric field gradients (10 atoms, 5×5×5 k-mesh): 21 s on 4 vCPUs (Intel Xeon).", "r²SCAN+rVV10 single point (10 atoms, 5×5×5 k-mesh): 27 s on 4 vCPUs (Intel Xeon).", "Together these used 3.2 vCPU-minutes."]}}